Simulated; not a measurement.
{"formula": "Pd12Cu3Au", "space_group": "P4/mmm", "property": "Mössbauer parameters", "of": {"nucleus": "197Au"}, "method": {"name": "r²SCAN", "program": "dft", "known_error": "In our tests on ten salts, and no alloy, its splittings missed the measured ones by 0.4 mm/s on average, and by as much where they were small."}, "notes": ["The parameters are for atoms at rest. They are calculated with harder PAW data than usual. Velocities are for the γ ray of 77.3 keV. The splitting has the sign of eQVzz, for the ground level's tabulated quadrupole moment Q of +547 mb (Stone, IAEA, INDC(NDS)-0833, 2021).", "Spin–orbit coupling is left out, which can move the gradients at and beside Au. In our tests it moved some heavy elements' by next to nothing, and Bi's in Bi₂Se₃ by over half."], "values": {"sites": {"Au": {"isomer_shift_mm_per_s": null}}}, "structure": {"cell": {"a": 3.873, "c": 15.454}, "sites": [["Pd", "1a", 0, 0, 0], ["Pd", "1b", 0, 0, 0.5], ["Pd", "2g", 0, 0, 0.2445], ["Pd", "4i", 0, 0.5, 0.1224], ["Pd", "4i", 0, 0.5, 0.367], ["Cu", "1c", 0.5, 0.5, 0], ["Cu", "2h", 0.5, 0.5, 0.245], ["Au", "1d", 0.5, 0.5, 0.5]], "relaxed_in": "r²SCAN", "starting_structure": "a calculated one from the Alexandria database"}, "ground_state": {"method": "r²SCAN", "program": "dft", "energy_above_hull_meV_per_atom": 2, "magnetic_order": "none"}, "notes_on_the_results": {"notes": ["At Au the isomer shift comes out as +1.17 mm/s.", "At Au the calculation gives a quadrupole splitting of +0.02 mm/s, from Vzz = +0.23 along c and η = 0 (a coarser mesh of k-points changes it by 0.04 mm/s), with Vzz in 10²¹ V/m². The mesh changes the quadrupole splitting by more than its size, so it isn't given as a value.", "By Löwdin's projections, Au's d orbitals hold 9.71 electrons, and dxy + dx²−y² − (dxz + dyz)/2 − dz² is −0.01, with z along the axis of Vzz. These counts move charge from anions to cations, so they compare only between sites with like neighbours, and to about 0.03 electron. A positive imbalance makes Vzz more positive, but uneven p orbitals, which aren't counted, often outweigh it.", "The isomer shift is against a source in Pt, from the density at the nucleus by a straight line that is fitted to the measured shifts of 12 sites. It misses those by nearly a fifth of their range, so the shift isn't given as a value."]}, "run_times": {"this_property": ["r²SCAN single point with electric field gradients (16 atoms, 864 k-points, 800 eV cutoff): 89 s on 16 vCPUs (Intel Xeon).", "r²SCAN single point with electric field gradients (16 atoms, 392 k-points, 800 eV cutoff): 3.5 min on 4 vCPUs (Intel Xeon).", "r²SCAN single point (16 atoms, 864 k-points): 75 s on 16 vCPUs (Intel Xeon).", "Together these used 58 vCPU-minutes."]}}